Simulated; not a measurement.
{"formula": "C26H10F8", "space_group": "P-1", "property": "spin–orbit splittings at the band edges", "method": {"name": "r²SCAN with spin–orbit coupling", "program": "dft", "known_error": "In our tests on 11 semiconductors with no atom heavier than tellurium, r²SCAN's split-off energies were typically 5% under the measured ones (in Carrier and Wei, arXiv:cond-mat/0403409), while its gaps are usually too narrow, and its spin splittings have had only one test against measurement (Sakano et al., arXiv:1205.3005)."}, "notes": ["The bands, and so the gap, were made self-consistent with spin–orbit coupling, with no atom moved.", "The crystal has an inversion, which with time reversal keeps every level twofold, so no band's spins are split.", "Coordinates of k are in the reciprocal axes of the conventional cell.", "The remaining notes are on the crystal's structure and ground state.", "In a crystal of molecules, the gap in r²SCAN+rVV10 was typically 35 to 45% narrower than by G₀W₀ in our tests."], "values": {"r²SCAN_gap_without_the_coupling_eV": 2.62, "r²SCAN_gap_with_the_coupling_eV": 2.62, "valence_top_at": "zone-boundary point k = (−0.5, 0.5, 0.5)", "conduction_bottom_at": "zone-boundary point k = (0, 0, 0.5)", "valence_spin_splitting_meV": 0, "valence_spin_splitting_coefficient_α_eV_Å": 0, "conduction_spin_splitting_meV": 0, "conduction_spin_splitting_coefficient_α_eV_Å": 0}, "structure": {"cell": {"a": 6.583, "b": 8.88, "c": 9.266, "alpha": 107.41, "beta": 104.52, "gamma": 108.72}, "sites": [["C", "2i", 0.0089, 0.06, 0.4617], ["C", "2i", 0.0715, 0.0072, 0.7105], ["C", "2i", 0.1066, 0.2397, 0.5627], ["C", "2i", 0.1674, 0.1831, 0.8045], ["C", "2i", 0.1853, 0.2997, 0.7296], ["C", "2i", 0.2758, 0.6954, 0.1603], ["C", "2i", 0.2785, 0.7964, 0.0708], ["C", "2i", 0.3629, 0.7738, 0.3317], ["C", "2i", 0.3622, 0.6744, 0.4277], ["C", "2i", 0.3689, 0.977, 0.1496], ["C", "2i", 0.4472, 0.7533, 0.5941], ["C", "2i", 0.4556, 0.9589, 0.4134], ["C", "2i", 0.4588, 0.0612, 0.3208], ["H", "2i", 0.2071, 0.5544, 0.0981], ["H", "2i", 0.2096, 0.7338, 0.9382], ["H", "2i", 0.2912, 0.5333, 0.3646], ["H", "2i", 0.3696, 0.0547, 0.079], ["H", "2i", 0.4444, 0.6761, 0.6655], ["F", "2i", 0.0547, 0.9001, 0.7864], ["F", "2i", 0.1266, 0.3571, 0.4986], ["F", "2i", 0.2442, 0.2459, 0.9671], ["F", "2i", 0.2808, 0.4703, 0.8233]], "relaxed_in": "r²SCAN+rVV10", "starting_structure": "a measured one from the Crystallography Open Database"}, "ground_state": {"method": "r²SCAN+rVV10", "program": "dft", "energy_above_hull_meV_per_atom": 293, "magnetic_order": "none"}, "notes_on_the_results": {"notes": ["Without the coupling, neither edge is a threefold level that lies clear of the other bands, so no split-off energy is given.", "The remaining notes are on the crystal's structure and ground state.", "Its volume ends 5% smaller than in the measured structure from which it began. The calculation leaves out thermal and zero-point expansion."]}, "run_times": {"this_property": ["r²SCAN single point, 2 runs (44 atoms): 15 s (36 k-points) and 22 s (96 k-points) on 16 vCPUs (Intel Xeon).", "r²SCAN single point with band energies, 2 runs (44 atoms, 36 k-points): 20 s (bands at 126 k-points) and 24 s (bands at 30 k-points) on 16 vCPUs (Intel Xeon).", "r²SCAN+SOC single point with band energies (44 atoms, 36 k-points, with a search for the band edges over many further k-points): 46 s on 16 vCPUs (Intel Xeon).", "Together these used 34 vCPU-minutes."]}}